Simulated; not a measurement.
{"formula": "Mn2Mo3O8", "space_group": "P6_3mc", "property": "relaxed structure and ground state", "method": {"name": "PBEsol", "program": "VASP 6.6.1", "in_general": "The crystal is relaxed with density functional theory in VASP, a plane-wave PAW code, using PBEsol, a GGA functional, with spin. DFT starts from a learned potential's guess (PET-MAD or PET-OMat) where that lies near the starting structure, and from the starting structure too where the guess goes far. A few collinear magnetic orders are tried wherever a moment survives, and the relaxation keeps the starting symmetry unless such an order lowers it. All this is at 0 K, for perfectly ordered crystals, without zero-point energy, spin–orbit coupling, a Hubbard U or long-range dispersion forces. VASP gives the energies, forces and stresses, and our own optimiser moves the atoms and the cell, with the stress corrected for the finite cutoff."}, "values": {"volume_Å3_per_atom": 11.14, "density_g_per_cm3": 6.03, "formation_energy_eV_per_atom": -1.836, "band_gap_eV": 0.48, "least_direct_gap_eV": 0.65, "magnetic_order": "ferrimagnetic", "net_spin_moment_μB_per_formula_unit": 0.0, "largest_atomic_spin_moment_μB": 3.82}, "structure": {"cell": {"a": 5.759, "c": 10.083}, "sites": [["Mn", "2b", "1/3", "2/3", 0], ["Mn", "2b", "1/3", "2/3", 0.4336], ["Mo", "6c", 0.1459, 0.8541, 0.7008], ["O", "2a", 0, 0, 0.0615], ["O", "2b", "1/3", "2/3", 0.803], ["O", "6c", 0.1647, 0.8353, 0.3188], ["O", "6c", 0.4886, 0.5114, 0.5877]], "relaxed_in": "PBEsol", "starting_structure": "a measured one from the Crystallography Open Database", "before_relaxation": {"space_group": "P6_3mc", "cell": {"a": 5.8, "c": 10.242}, "sites": [["Mn", "2b", "1/3", "2/3", 0], ["Mn", "2b", "1/3", "2/3", 0.4382], ["Mo", "6c", 0.1459, 0.8541, 0.702], ["O", "2a", 0, 0, 0.0642], ["O", "2b", "1/3", "2/3", 0.8036], ["O", "6c", 0.1646, 0.8354, 0.3166], ["O", "6c", 0.4874, 0.5126, 0.5918]]}}, "measured": ["Measured at an unlisted temperature: a = 5.800 Å and c = 10.242 Å (Abe et al., Journal of Solid State Chemistry, 2009; COD 1563739). The relaxed volume is 2.9% smaller. In the measured cell, the relaxed fractional coordinates put every atom within 0.04 Å of its measured place."], "notes_on_the_results": {"notes": ["Relaxed Mn₂Mo₃O₈: space group P6_3mc, 26 atoms in the primitive cell, 11.14 Å³ per atom, 6.03 g/cm³", "Neighbours: Mn1 has 4 O (3 at 1.98 and 1 at 1.99 Å) [MnO₄ tetrahedron, angles 102 to 116°]. Mn2 has 6 O (3 at 2.04 and 3 at 2.19 Å) [MnO₆ octahedron, angles 75 to 96°]. Mo has 6 O at 1.96 to 2.14 Å and 2 Mo at 2.52 Å [MoO₆ octahedron, angles 79 to 101°]. O1 has 3 Mo at 2.02 Å. O2 has 1 Mn at 1.99 Å and 3 Mo at 2.14 Å. O3 has 2 Mo at 1.96 Å and 1 Mn at 2.04 Å. O4 has 2 Mn at 1.98 and 2.19 Å and 2 Mo at 2.07 Å. The shortest Mn–Mo distance is 3.28 Å and Mn–Mn 3.39 Å.", "DFT ends in this structure both from the starting structure and from a learned potential's guess.", "Formation energy: −1.836 eV per atom, from α-Mn (space group I-43m, taken as ferrimagnetic, unlike the real metal), bcc Mo (space group Im-3m) and O₂ molecules.", "Magnetism: ferrimagnetic, with no net moment. Spins are opposed in all of the Mn1–Mn2 pairs at 3.39 Å and in all at 4.37 Å. The moments within atomic spheres, whose radii are about 0.4 of each atom's shortest bond and so grow with it, are Mn1 3.72, Mn2 −3.82, O2 0.04 μB.", "This is the lowest state found from 11 collinear starts. On the structure relaxed from parallel spins, rougher runs with fewer k-points give the states these energies in meV per Mn, by the share of Mn1–Mn2 pairs that are opposed: this order (all at 3.40 Å and all at 4.36 Å), −44; all at 3.40 Å and none at 4.36 Å, −40; 2/3 at 3.40 Å and none at 4.36 Å, −37; 2/3 at 3.40 Å and all at 4.36 Å, −36; parallel, 0. With each relaxed and with the full k-points, this state lies 47 meV per Mn below parallel spins. The list leaves out further states, from −27 up.", "Band gap (PBEsol): 0.48 eV, from the top of the valence bands at M in the spin of the negative moments to the bottom of the conduction bands at M in the other. The least direct gap within one spin is 0.65 eV, at M."]}, "run_times": {"this_calculation": ["VASP, PBEsol single point, 18 runs (spin-polarised): from 67 s (26 atoms, 48 k-points, light settings) to 12 min (52 atoms, 24 k-points, light settings) on 32 vCPUs, summing to 86 min.", "The learned potential PET-OMat, finite-difference Hessian to precondition DFT's relaxation, 5 runs (26 atoms): 10 to 14 s each on 4 vCPUs (AMD EPYC), summing to 62 s.", "VASP, PBEsol relaxation, 5 runs (26 atoms, spin-polarised): from 5.0 min (48 k-points, 5 steps) to 34 min (75 k-points, 17 steps) on 32 vCPUs, summing to 64 min.", "VASP, PBEsol single point with band energies (26 atoms, 81 k-points, bands at 70 k-points, spin-polarised): 15 min on 32 vCPUs (AMD EPYC).", "Together these used 89 vCPU-hours."]}}